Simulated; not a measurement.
{"formula": "Ra2GdUO6", "space_group": "Fm-3m", "property": "magnetic ground state among collinear orders", "method": {"name": "r²SCAN+U (U = 1 eV on uranium)", "program": "dft", "known_error": "On oxides and halides of Ce and uranium we have tested it on only two measured magnets, which are too few to give its error."}, "notes": ["The moments are spins alone, and a site's is that within a sphere whose radius is about 0.4 of its atom's shortest bond.", "The values with spin–orbit coupling rest on a further run, with no atom moved and the spins started along c. All the others leave it out. A small change in an actinide's spin doesn't show that the coupling matters little.", "Nearly all the compounds of Ra from which the hull is built are copies of like elements' compounds, so a missing competing phase is likelier than usual.", "The moments on uranium are the spins alone, without the orbital moment, which opposes the spin and is usually as large or larger. The real moments on uranium, and their order, may be quite different, or they may vanish.", "In our tests on UO₂, CeO₂ and CeF₃, the gap in r²SCAN+U was about 1 to 3 eV too narrow (against the measured gaps in Chen and Kaltsoyannis, J. Phys. Chem. C 126, 11426, 2022; Lukens et al., Chemical Science, 2023; and Itoh et al., Journal of Luminescence, 2009).", "With spin–orbit coupling a gap in r²SCAN+U is usually too narrow, so it needn't be nearer the real one than the gap without."], "caution": "Some of these results are doubtful; see the notes after them.", "values": {"magnetic_order": "antiferromagnetic", "kind_of_order_is_decided_in_this_method": false, "net_moment_μB_per_formula_unit": 0.0, "site_moments_μB": {"Gd": [6.84, -6.84], "U": [0.9, -0.9], "O": [0.03, -0.03]}, "with_spin_orbit": {"sizes_of_spin_moments_μB": {"Gd": 6.81, "U": 0.84}}, "without_it_on_the_same_k_points": {"sizes_of_spin_moments_μB": {"Gd": 6.84, "U": 0.9}}, "list_of_orders": [{"order": "the ground state's order (spins opposed in half of the U–U pairs at 6.28 Å, half of the Gd–Gd pairs at 6.28 Å and half of the Gd–U pairs at 4.44 Å)", "energy_meV_per_magnetic_atom": -0.3}, {"order": "spins opposed in 2/3 of the U–U pairs at 6.28 Å, 2/3 of the Gd–Gd pairs at 6.28 Å and 1/3 of the Gd–U pairs at 4.44 Å", "energy_meV_per_magnetic_atom": -0.2}, {"order": "spins opposed in 2/3 of the U–U pairs at 6.28 Å, 2/3 of the Gd–Gd pairs at 6.28 Å and 2/3 of the Gd–U pairs at 4.44 Å", "energy_meV_per_magnetic_atom": -0.1}, {"order": "parallel spins", "energy_meV_per_magnetic_atom": 0}, {"order": "Gd opposed to U (spins opposed in none of the U–U pairs at 6.28 Å, none of the Gd–Gd pairs at 6.28 Å and all of the Gd–U pairs at 4.44 Å)", "energy_meV_per_magnetic_atom": 0.1}]}, "structure": {"cell": {"a": 8.876}, "sites": [["Ra", "8c", 0.25, 0.25, 0.25], ["Gd", "4a", 0, 0, 0], ["U", "4b", 0.5, 0.5, 0.5], ["O", "24e", 0.2572, 0, 0]], "relaxed_in": "r²SCAN+U (U = 1 eV on uranium)", "starting_structure": "a guess, made by putting other elements into another crystal's structure, with its cell estimated from like compounds, by learned potentials and a fit to DFT's volumes"}, "ground_state": {"method": "r²SCAN+U", "program": "dft", "energy_above_hull_meV_per_atom": 0}, "notes_on_the_results": {"notes": ["By their coarse meshes of k-points, the list's energies can be several meV off.", "The lowest orders that were compared lie within 1 meV per magnetic atom of each other, so in this method the crystal would order only below about 10 K, if at all, unless other pairs of spins couple more strongly.", "The magnetic order is undecided, since the lowest states are too close to rank with confidence. One of them has a net moment of 1.0 μB per formula unit, and the values are for another. U spins are opposed in half of the U–U pairs at 6.28 Å and in all at 8.88 Å. Gd spins are opposed in half of the Gd–Gd pairs at 6.28 Å and in all at 8.88 Å. The spins form (111) layers 2.6 Å apart, two up and two down.", "This is the lowest state found from six collinear starts. The list's distances and energies, per Gd or U atom, are from rougher runs with fewer k-points, on the structure relaxed from parallel spins. With the full k-points, and relaxed only where that promised a gain, this state lies 0.3 meV per Gd or U atom below parallel spins. Relaxing this order promised next to no gain, so its structure is the one to which the parallel start relaxed. In the rougher runs, an opposed order at −0.3 meV per Gd or U atom has a gap in r²SCAN+U that is 0.09 eV wider than parallel spins'. The list leaves out further states, from 0.0 up.", "The electrons with a U may settle in several states, and this is the lowest that a search found in this cell."]}}